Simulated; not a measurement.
{"formula": "FeAs2O4", "space_group": "P4_2/mbc", "property": "band gap", "method": {"name": "HSE06, without phonons or spin–orbit coupling", "program": "dft", "known_error": "In our tests on 44 magnetic insulators of 3d metals, HSE06 missed the measured gap, mostly an edge of absorption, by 0.7 eV on average, and was usually too wide."}, "notes": ["Excitations within a partly filled d shell can absorb light far below this gap.", "The remaining notes are on the crystal's structure and ground state.", "r²SCAN+U can choose the wrong magnetic order, or give one to a crystal that really has none."], "structure": {"cell": {"a": 8.525, "c": 5.625}, "sites": [["Fe", "4d", 0, 0.5, 0.25], ["As", "8h", 0.1735, 0.1888, 0], ["O", "8g", 0.1845, 0.6845, 0.25], ["O", "8h", 0.1407, 0.3899, 0]], "relaxed_in": "r²SCAN+U (U = 2.5 eV on Fe)", "starting_structure": "a calculated one from the Alexandria database"}, "values": {"band_gap_eV": 2.83, "gap_type": "direct", "valence_top_at": "Γ", "conduction_bottom_at": "Γ", "least_direct_gap_eV": 2.83, "sizes_of_the_largest_moments_within_atomic_spheres_μB": {"Fe": 3.44}}, "ground_state": {"method": "r²SCAN+U", "program": "dft", "energy_above_hull_meV_per_atom": 0, "band_gap_eV": 2.32, "magnetic_order": "antiferromagnetic"}, "run_times": {"this_property": ["HSE06 single point (28 atoms, 16 k-points, spin-polarised): 74 s on 16 vCPUs (Intel Xeon)."]}}